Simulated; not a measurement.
{"formula": "Ba2MgAs2", "space_group": "Cmc2_1", "property": "lattice thermal conductivity", "of": {"temperature_K": 300}, "method": {"name": "the phonons' Boltzmann equation with three-phonon, four-phonon and isotope scattering, and wave-like tunnelling between branches, on forces from r²SCAN+rVV10", "program": "The DFT code, phono3py 4.13 and FourPhonon 1.3, with our own scripts for the force constants", "known_error": "In our test of r²SCAN near 300 K on 44 crystals that are bonded in three dimensions, it lay typically 13% above single crystals' measured values and 50% above polycrystals', and one in ten was off by a factor of 2."}, "notes": ["The crystal is taken as perfectly ordered, and any mixing of its elements on one kind of site, as in a solid solution, would usually lower the conductivity, and greatly if their masses differ widely.", "The conductivity is a mean over directions, for the perfect lattice as it is at 0 K, whether or not that survives to this temperature.", "The force constants were fitted to the forces in 142 randomly displaced supercells, with Born charges found by perturbation theory with r²SCAN.", "The strongest bonds set the cubic forces' share, which says little of a loosely held atom.", "The carriers' medians are weighted by the heat that each mode carries, and that of the free path needn't be the product of the other two. These medians follow whichever modes still carry the heat, so more scattering can raise them.", "Branches are counted from the lowest at each wavevector.", "The phonons' mesh has 810 wavevectors, and a listed mode's share of the heat is that of all its equivalent wavevectors together. The modes nearest Γ also stand for the longer waves that the mesh misses, so their shares, and those of the lowest frequencies, depend on the mesh.", "Tunnelling between branches is in the conductivity, and is left out of the shares of the heat and of the medians.", "An element's sites are numbered in the order in which the structure lists them.", "Wavevectors q are in the reciprocal axes of the conventional cell. After ≡ comes the shortest equivalent one.", "The remaining notes are on the crystal's structure and ground state.", "The gap in r²SCAN+rVV10 is typically 20 to 30% too narrow, by our tests."], "values": {"conductivity_W_per_m_K": 2.1, "conductivity_by_axis_W_per_m_K": {"a": 2.8, "b": 1.4, "c": 2.0}, "isotopically_pure_conductivity_W_per_m_K": 2.1, "conductivity_in_100_nm_grains_W_per_m_K": 1.4, "conductivity_by_axis_within_one_100_nm_grain_W_per_m_K": {"a": 1.9, "b": 0.86, "c": 1.3}, "frequency_below_which_heat_is_carried_in_100_nm_grains_cm-1": {"50%": 44, "90%": 113}, "percent_of_heat_by_the_lowest_three_branches_in_100_nm_grains": 68, "lattice_thermal_diffusivity_mm2_per_s": 1.7, "isochoric_heat_capacity_MJ_per_m3_K": 1.24, "heat_carriers": {"median_free_path_nm": 38, "median_speed_km_per_s": 2.0, "median_lifetime_ps": 18, "percent_of_heat_capacity_that_carries_half_the_heat": 0.81}, "frequency_below_which_heat_is_carried_cm-1": {"50%": 34, "90%": 85}, "percent_of_heat_by_frequency_cm-1": {"0 to 20": 25, "20 to 40": 36, "40 to 60": 18, "60 to 80": 9, "80 to 100": 5, "100 to 120": 2, "120 to 140": 3, "over 140": 3}, "percent_of_heat_by_branch": {"1": 26, "2": 24, "3": 28, "4": 2, "5": 2, "6": 2, "7 to 30": 15}, "modes_that_carry_the_most_heat": [{"branch": 3, "at": "q = (1/15, 0, 0)", "equivalent_wavevectors": 2, "frequency_cm-1": 20, "speed_km_per_s": 4.0, "lifetime_ps": 110, "percent_of_heat": 4.8}, {"branch": 3, "at": "q = (0, 0, 1/9)", "equivalent_wavevectors": 2, "frequency_cm-1": 16, "speed_km_per_s": 3.4, "lifetime_ps": 110, "percent_of_heat": 3.1}, {"branch": 1, "at": "q = (1/15, 0, 1/9)", "equivalent_wavevectors": 4, "frequency_cm-1": 14, "speed_km_per_s": 2.0, "lifetime_ps": 140, "percent_of_heat": 2.5}, {"branch": 2, "at": "q = (1/15, 1/3, 1/9)", "equivalent_wavevectors": 8, "frequency_cm-1": 21, "speed_km_per_s": 2.2, "lifetime_ps": 54, "percent_of_heat": 2.5}, {"branch": 3, "at": "q = (0, 1/3, 0)", "equivalent_wavevectors": 2, "frequency_cm-1": 23, "speed_km_per_s": 3.5, "lifetime_ps": 52, "percent_of_heat": 2.4}, {"branch": 3, "at": "q = (1/15, 0, 1/9)", "equivalent_wavevectors": 4, "frequency_cm-1": 27, "speed_km_per_s": 3.9, "lifetime_ps": 34, "percent_of_heat": 2.4}, {"branch": 3, "at": "q = (0, 1/3, 1/9)", "equivalent_wavevectors": 4, "frequency_cm-1": 29, "speed_km_per_s": 3.5, "lifetime_ps": 33, "percent_of_heat": 2.3}, {"branch": 3, "at": "q = (1/15, 1/3, 1/9)", "equivalent_wavevectors": 8, "frequency_cm-1": 36, "speed_km_per_s": 3.6, "lifetime_ps": 16, "percent_of_heat": 2.0}], "heat_capacity_weighted_anharmonic_linewidth_percent_of_frequency": 1.7, "cubic_forces_at_classical_thermal_displacements_percent_of_harmonic": 18, "four_phonon_percent_of_heat_carrying_phonons_scattering": 5, "tunnelling_percent_of_conductivity": 4}, "structure": {"cell": {"a": 4.58, "b": 17.3, "c": 8.138}, "sites": [["Ba", "4a", 0, 0.0422, 0], ["Ba", "4a", 0, 0.2037, 0.3275], ["Mg", "4a", 0, 0.4072, 0.1411], ["As", "4a", 0, 0.168, 0.7135], ["As", "4a", 0, 0.4437, 0.8031]], "relaxed_in": "r²SCAN+rVV10", "starting_structure": "a calculated one from the Open Quantum Materials Database"}, "ground_state": {"method": "r²SCAN+rVV10", "program": "dft", "energy_above_hull_meV_per_atom": 0, "magnetic_order": "none"}, "notes_on_the_results": {"notes": ["The conductivity would be 5% higher without four-phonon scattering, and 1% lower in the relaxation-time approximation.", "Our own correction for the longest sound waves, which phono3py's mesh samples poorly, gives 13% of the conductivity.", "The grains' walls are taken to scatter every phonon. The conductivity in grains includes 0.08 W/(m K) of tunnelling, which was calculated again with the walls' scattering added to the modes' widths. The values by axis within one grain include tunnelling.", "Tunnelling isn't calculated again for the mean values without four-phonon scattering and with one isotope of each element, but is held at 0.08 W/(m K).", "By the fitted force constants, the lowest optical mode at Γ is 60 cm⁻¹, moving the atoms mostly along a, with 91% of its kinetic energy on Ba (89% on Ba2); and the lowest mode of the waves that double the cell, at the zone-boundary point q = (1, 0, 0) ≡ (0, 1, 0), is 34 cm⁻¹, moving the atoms mostly along c, with 60% of its kinetic energy on Ba (46% on Ba1 and 14% on Ba2) and 34% on As (25% on As2). Under 40 cm⁻¹ the fit can be off by tens of cm⁻¹, and can hide a weak instability. A mode can be low because its atoms are heavy, so these shares needn't show which atom is held most loosely.", "A separate calculation of its harmonic spectrum, by frozen waves, found no imaginary mode at its own wavevectors."]}, "run_times": {"this_property": ["Drawing of randomly displaced supercells: 1 s on 4 vCPUs (AMD EPYC).", "r²SCAN+rVV10 single point, 146 runs: from 6 s (30 atoms, 8 k-points) to 23 s (50 atoms, 9 k-points) on 16 vCPUs (AMD EPYC), summing to 28 min.", "r²SCAN DFPT permittivity and Born charges with their ground state (10 atoms, 80 k-points, further k-points of its own for the field's response): 56 s on 16 vCPUs (AMD EPYC).", "phono3py and FourPhonon, phonon Boltzmann transport with three-phonon scattering and randomly sampled four-phonon processes, after a fit of force constants to given forces (10 atoms, 810 three-phonon q-points): 3.0 min on 16 vCPUs (Intel Xeon).", "Together these used 8.5 vCPU-hours."]}}